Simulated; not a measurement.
{"property": "core-level binding energies and their shifts (XPS)", "surface": "hydroxylated monoclinic ZrO₂(-111), with 2.3 terminal OH, 2.3 bridging OH and 2.3 H₂O per nm²", "species": "What this step leaves on the surface.", "step": "First ligand exchange, on hydroxylated monoclinic ZrO₂(-111), with 2.3 terminal OH, 2.3 bridging OH and 2.3 H₂O per nm²: InMe₃ binds at O–H and loses Me as CH₄", "equation": "O–H* + InMe₃ → O–InMe₂* + CH₄", "notation": "A star marks what is bound to the surface. Me is methyl.", "molecules": ["InMe₃, trimethylindium (TMIn)", "CH₄, methane"], "structure_from": "r²SCAN+rVV10 in our DFT code relaxed it, after a search with a learned potential. In that functional the step's energy is -2.26 eV, where a negative one is downhill. That doesn't show that the step occurs, and the product may have lower forms.", "series": ["Core levels after a step on several surfaces: InMe₃ binds at X–H and loses Me as CH₄, changing the surface", "Core levels after a step on hydroxylated monoclinic ZrO₂(-111), with 2.3 terminal OH, 2.3 bridging OH and 2.3 H₂O per nm²: MMe₃ binds at O–H and loses Me as CH₄, changing the central atom M"], "slab": "The slab was cut from the bulk crystal, with 3 trilayers, of which the lowest is held. Water was partly split on it, at places that were sought with the learned potential PET-MAD and ranked in r²SCAN+rVV10. Its back has the same ending, which is held too. Here its cell has 84 O, 36 Zr, 29 H, In and 2 C in all, on 1.33 nm², which makes 0.75 of the added species per nm².", "definition": "A binding energy is the energy that takes one electron out of that atom's core shell, with the other electrons relaxed and the nuclei held, as in the main line of an X-ray photoelectron spectrum (XPS). It counts from the clean face's vacuum level, with the substrate's own lines held where they are on the clean face, as spectra are aligned in practice. A measured spectrum counts from the sample's Fermi level, and so lies several eV lower, so it's the distances between the lines here, the substrate's included, that compare with one. A shift is this line less the other, so that a positive one is a higher binding energy. Its initial-state part is the change in the depth of the shell's Kohn–Sham level without a hole, and its final-state part is the rest, which is negative where the hole is better screened. Satellites, multiplets and vibrations are left out.", "method": "Plane-wave PAW DFT in VASP 6.6.1, in r²SCAN, HSE06 and PBEsol, all on that one structure, with a cutoff of 450 eV, real-space projectors, Gaussian smearing of 0.05 eV, the Γ point, and the Coulomb kernel cut off across the vacuum. The PAW files are O, Zr_sv, H, In_d and C. Each energy is the difference of two self-consistent total energies, with and without the hole (ΔSCF). The hole is spherical and has no spin, and the rest of the core is frozen. The runs have no spin. The electron leaves the slab. Our own classical correction turns the thin slab, with a hole in every cell, into a thick solid with one hole. It treats the hole as a charge in a layered dielectric (after Komsa and Pasquarello, Phys. Rev. Lett. 110, 095505, 2013), whose permittivity is the slab's own answer to a field in r²SCAN. With a hole the bands' fillings are held, with few or no empty bands, so VASP's warnings of too few bands and of their order are expected. The energy is minimised until a step gains under 3 meV, or for at most 16 steps (twice, if those still gain over 30), in PBEsol from the ground state's orbitals, and then in each other functional from the last one's. That aims at the state which grows out of the ground state, though where the hole pulls an empty level down, electrons can drift into it. Charges are Bader's, from critic2, and count the hole's own. They're only a rough guide to a shift, since a hole makes its atom's basin swell, and the border between two atoms of one element moves easily. So a species' gain of Bader electrons overstates what the hole draws from the slab, most of all where its atom is bonded to the surface. A bond here is a distance within about 0.4 Å of the sum of two covalent radii.", "scale": "The calculation gives only differences, so each functional is made to match one measured line of each element, which no shift depends on: In 3d5/2 at 443.9 eV from the Fermi level in indium (as given by the X-Ray Data Booklet), with HSE06 made to match r²SCAN on InMe3 gas instead; C 1s at 290.84 eV in CH4 gas (as given by Wang and Chong, 2025); O 1s at 539.9 eV in H2O gas (as given by Ozaki et al., 2016); Zr 3d5/2 at 178.8 eV from the Fermi level in zirconium (as given by the X-Ray Data Booklet), with HSE06 made to match r²SCAN on ZrCl4 gas instead. ", "known_errors": "Our lab check was on OH, water and small molecules on oxides, half of them on TiO₂. r²SCAN missed 14 measured shifts between two lines of one element in one sample by 0.30 eV on average, or 11% of their mean size (HSE06 by 0.31 eV and PBEsol by 0.29 eV), and by 1.1 at most, and had the right sign in 14 of the 14 of 0.2 eV or more. It missed 4 distances between lines of unlike elements by 0.34 eV on average, or 0.16% (HSE06 by 0.26 eV and PBEsol by 0.53 eV), and by 0.5 at most. That met our own marks. It had no case like this one, with such a species on this sort of substrate, so these values' errors may be larger. The scale of In and Zr is set in a metallic crystal, and carries over to other materials less well. On such scales r²SCAN's binding energies of gases were off from measurements by -0.1 to +0.1 eV for Sn, -1.2 to -0.3 eV for Ti, -1.1 to -0.3 eV for Cr, +0.3 to +0.4 eV for Fe and +0.2 to +0.9 eV for Co (at most 0.3%), and no other element was tested. A distance between such a line and another element's has that error too, and shifts between like compounds should be surer. On the molecules by which we chose the PAW files, r²SCAN's shifts differed on average from those of all-electron PySCF, whose whole core relaxes, by 0.04 eV for In (2%; 3 molecules; 0.08 eV in the final-state part alone), 0.05 eV for C (1%; 10 molecules; 0.03 eV in the final-state part alone), 0.03 eV for O (2%; 8 molecules; 0.05 eV in the final-state part alone) and 0.05 eV for Zr (2%; 4 molecules; 0.05 eV in the final-state part alone). In tests on a few insulators and semiconductors, a line moved by 0.03 eV on average and 0.16 at most with the holes twice as far apart, at the same coverage (21 holes, in PBEsol); by 0.03 eV on average and 0.10 at most with a thicker slab (9 holes, in PBEsol); by 0.01 eV on average and 0.08 at most with a finer k-mesh (15 holes, in PBEsol); by 0.03 eV on average and 0.13 at most with a cutoff of 600 eV and exact projectors (9 holes, in r²SCAN). Between our thin slabs of one compound, the distance of the substrate's own lines from each other varies by up to about 0.4 eV (0.7 in SrTiO₃). No shift of a surface species from a free molecule was checked against measurements, and such a one also has the error of the face's vacuum level. The lines are for this coverage, and include the field of the species in the other cells. In three PBEsol tests outside metals, a quarter of the coverage moved a line by 0.14 to 0.37 eV, or 14 to 27% of the species' change to the vacuum level. A line also depends on its structure: bonds 0.02 Å shorter moved one molecule's Hf 4f by 0.22 eV.", "doubts_on_the_structure": ["Each line's atom is described by its bonds in the structure that was used."], "substrate": {"about": "Its own lines are of a hole on one atom near the clean slab's middle, which is only 5 Å under its outermost atoms, moved by their initial-state shifts to the mean of that element's atoms there.", "binding_energy_eV": {"Zr 3d5/2": {"r²SCAN": 186.2, "HSE06": 186.24, "PBEsol": 185.86}, "O 1s": {"r²SCAN": 534.5, "HSE06": 534.5, "PBEsol": 534.66}}, "standard_deviation_of_those_atoms'_levels_in_r²SCAN_eV": {"Zr": 0.04, "O": 0.23}, "electronic_permittivity_in_the_slab's_middle_in_r²SCAN": 4.8, "change_of_the_vacuum_level_from_the_clean_face's_in_r²SCAN_eV": -0.11}, "lines": [{"line": "In 3d5/2", "atom": "In1", "which_is": "In in C2H6In, bonded to 2 C, and to 2 O of the surface", "atoms_like_it_with_itself": 1, "bond_lengths_ang": {"C": [2.15, 2.16], "surface O": [2.14, 2.21]}, "height_over_the_clean_face's_outermost_heavy_atom_ang": 1.2, "binding_energy_eV": {"r²SCAN": 449.43, "HSE06": 449.47, "PBEsol": 449.37}, "shifts": [{"from": "free InMe3's In bonded to 3 C", "eV": {"r²SCAN": -1.06, "HSE06": -1.03, "PBEsol": -1.14}, "initial-state_part_in_r²SCAN_eV": -0.01, "final-state_part_in_r²SCAN_eV": -1.05}], "in_r²SCAN": {"bader_charge_without_and_with_the_hole_e": [1.44, 1.84], "species'_gain_of_bader_electrons_with_the_hole": 0.22, "correction_for_the_hole's_images_already_included_eV": 2.82}}, {"line": "C 1s", "atom": "C2", "which_is": "C in C2H6In, bonded to 3 H and In", "atoms_like_it_with_itself": 2, "bond_lengths_ang": {"H": [1.09, 1.09, 1.09], "In": [2.15]}, "height_over_the_clean_face's_outermost_heavy_atom_ang": 2.5, "binding_energy_eV": {"r²SCAN": 288.74, "HSE06": 288.8, "PBEsol": 288.81}, "shifts": [{"from": "free InMe3's C bonded to 3 H and In", "eV": {"r²SCAN": -0.61, "HSE06": -0.58, "PBEsol": -0.66}, "initial-state_part_in_r²SCAN_eV": 0.28, "final-state_part_in_r²SCAN_eV": -0.89}], "in_r²SCAN": {"bader_charge_without_and_with_the_hole_e": [-0.34, -1.18], "species'_gain_of_bader_electrons_with_the_hole": 0.13, "range_of_the_like_atoms'_initial-state_shifts_from_this_one_eV": [0.0, 0.15], "correction_for_the_hole's_images_already_included_eV": 2.99}}, {"line": "O 1s", "atom": "O3", "which_is": "surface O bonded to H and Zr, and to In of the species", "atoms_like_it_with_itself": 1, "bond_lengths_ang": {"H": [0.97], "Zr": [2.18], "species In": [2.14]}, "height_over_the_clean_face's_outermost_heavy_atom_ang": 0.0, "binding_energy_eV": {"r²SCAN": 536.06, "HSE06": 536.05, "PBEsol": 536.07}, "shifts": [{"from": "the substrate's own line", "eV": {"r²SCAN": 1.55, "HSE06": 1.54, "PBEsol": 1.41}, "initial-state_part_in_r²SCAN_eV": 0.37, "final-state_part_in_r²SCAN_eV": 1.18}], "in_r²SCAN": {"bader_charge_without_and_with_the_hole_e": [-1.33, -0.86], "correction_for_the_hole's_images_already_included_eV": 2.61}}, {"line": "O 1s", "atom": "O4", "which_is": "surface O bonded to H and Zr, and to In of the species", "atoms_like_it_with_itself": 1, "bond_lengths_ang": {"H": [0.97], "Zr": [2.19], "species In": [2.21]}, "hydrogen_bonds": ["accepted from O, 2.01 Å from the H"], "height_over_the_clean_face's_outermost_heavy_atom_ang": -0.3, "binding_energy_eV": {"r²SCAN": 536.3, "HSE06": 536.29, "PBEsol": 536.3}, "shifts": [{"from": "the substrate's own line", "eV": {"r²SCAN": 1.79, "HSE06": 1.79, "PBEsol": 1.65}, "initial-state_part_in_r²SCAN_eV": 0.73, "final-state_part_in_r²SCAN_eV": 1.06}], "in_r²SCAN": {"bader_charge_without_and_with_the_hole_e": [-1.31, -0.85], "correction_for_the_hole's_images_already_included_eV": 2.58}}], "agreement_of_the_functionals": {"shifts_whose_sign_they_agree_on": 4, "shifts_whose_sign_they_disagree_on": 0, "their_mean_span": "0.12 eV, or 9% of the shifts' mean size"}, "clean_face's_top_atoms'_binding_energies_in_r²SCAN_eV": ["O bonded to 2 H and Zr, 0.0 Å deep: 537.91", "O bonded to H and Zr, 0.3 Å deep: 535.85", "O bonded to H and 2 Zr, 1.0 Å deep: 536.10", "O bonded to 3 Zr, 1.7 Å deep: 534.25", "O bonded to 4 Zr, 3.2 Å deep: 534.93", "O bonded to 3 Zr, 2.3 Å deep: 534.16"], "structure": {"about": "In Å, with z along the outward normal. The atoms with lines are numbered, and the rest of the species and the slab's nearest atoms follow.", "cell_ang": [[11.97, 0.0, 0.0], [-4.981, 11.115, 0.0], [0.0, 0.0, 25.0]], "atoms": ["In1 0.00 0.00 0.00", "C2 1.25 1.22 1.25", "O3 -1.05 1.40 -1.23", "O4 1.51 -0.59 -1.50", "C -1.44 -1.60 0.14", "H -1.91 -1.59 1.13", "H -0.99 -2.58 -0.01", "H -2.22 -1.41 -0.59", "H 2.06 0.64 1.69", "H 1.69 2.01 0.63", "H 0.68 1.69 2.06", "H 2.40 -0.63 -1.13", "H -0.67 2.29 -1.13", "H 0.68 -2.40 -1.81", "Zr -1.45 1.25 -3.36", "Zr 1.71 -0.04 -3.62", "O -2.70 -0.39 -2.78", "O 0.13 -3.09 -2.22", "O -0.28 -0.59 -3.40", "O 3.75 -0.37 -2.91", "O -1.89 3.37 -2.96", "O 0.63 1.82 -3.46", "Zr -1.57 -2.20 -3.28", "H -1.02 -5.29 -1.13", "H -3.47 3.31 -1.02", "O 2.17 -2.02 -4.24", "H -4.15 -3.97 -0.99", "O -2.54 -4.09 -2.91"]}, "run_times": ["the ground state of a slab in VASP, in PBEsol and then r²SCAN and then HSE06, with its answer to a field (152 atoms): 4,546 s on 16 vCPUs (Intel Xeon).", "a core hole of a slab in VASP, in PBEsol and then r²SCAN and then HSE06, 4 runs (152 atoms): 1,912 to 3,550 s each on 16 vCPUs (AMD EPYC, Intel Xeon)."]}